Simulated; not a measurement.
{"step": "AlF3* → AlF2* + F*", "face": "IrAl(110)", "about": "Part of a network of reactions for the thermal atomic layer deposition of IrAl on itself. The slab was cut from the crystal at rev-vdW-DF2's lattice (a = 3.006 Å), and is 6.5 Å thick, with its lowest 50% of atoms held and Al and Ir outermost. In rev-vdW-DF2 it had the lowest surface energy, by only 1 to 3%, of 8 endings of 5 low-index faces that aren't polar, each in its smallest cell, at chemical potentials midway between those of the film's equilibria with its two neighbouring solids. In rev-vdW-DF2's tests of this slab with Cl, CO and an adatom, a finer k-mesh than the energies' moved an energy of adsorption by up to 0.04 eV (2.2%), a wider cell (where the site was the same) by 0.02 eV (1.0%), and more held layers by 0.08 eV (4.1%), where the percentages are of those energies' mean size.", "method": "Plane-wave PAW DFT in our DFT code. rev-vdW-DF2 made the structures and vibrations, from starts that learned potentials proposed, and r²SCAN+rVV10, optB88-vdW and RPBE are single points on those structures. optB88-vdW is close kin to rev-vdW-DF2, so their agreement shows little, and RPBE has no dispersion, so it binds large fragments too weakly. A star marks what is adsorbed. Each fragment is alone in its cell on a clean face, where a film that grows is crowded and rough. Energies are electronic, with no zero-point energy unless they say so. The slab is Al32Ir32, with its lowest 32 atoms held, in a cell of 1.02 nm² by 22.5 Å, with a dipole correction. Its k-mesh is 2×2 shifted for structures and 3×3 for energies, which are extrapolated from a Gaussian smearing of 0.2 eV. Each energy had a search for lower electronic states. rev-vdW-DF2's also tested for a magnet, and the other methods have spin only where it found one. Wavenumbers are with the slab held still, so by the reduced mass the stretch of a bond to one of its atoms is too low, by up to about half where that atom is much the lighter. Reactants and products are each at their lowest found, and apart, from runs that aren't among those timed here. Free molecules and solids were relaxed in rev-vdW-DF2 too, in cells and meshes of their own, and each method has one cutoff for them and the slab. Atoms count as bonded within 1.22 times the sum of their covalent radii plus 0.1 Å, and hollows of different stacking aren't told apart.", "search": "The learned potential PET-MAD began 18 scans and 40 guesses with the bonds half made, and refined the lowest, which it also tried at 24 other places. Another learned potential climbed from 32 copies of the lowest tops. DFT tried 4 of the lowest paths, and a lower one may exist. Moves between sites and conformers are taken to be faster than the step. One calculator jumped between all these structures, which is the likely cause of any warning on its trajectory's energy.", "known_errors": ["Against 15 barriers of small molecules on Ru, Rh, Ir and NiAl, derived from measurements (three are those of functionals that match molecular beams, one of them RPBE), the mean absolute error was 0.41 eV (46% of the mean size) in rev-vdW-DF2, 0.50 (55%) in r²SCAN+rVV10, 0.35 (39%) in optB88-vdW and 0.16 (18%) in RPBE. On average rev-vdW-DF2 put the 7 from the gas 0.56 eV (77%) too low, the 5 splittings on the surface 0.29 eV (31%) too low and the 3 recombinations 0.28 eV (22%) too high. In rev-vdW-DF2, 29 differences between them of over 0.2 eV (0.87 on average) were 58% off, and 86% had the right sign. So rev-vdW-DF2 missed our pass mark (0.2 eV and 25%, with differences under 50% off and 85% right in sign). RPBE met it. Trends between faces are barely tested. No measured case had a halogen, a precursor or a large ligand, or was on Mo or a silicide.", "In all 26 whole reactions that were checked against tabulated enthalpies (of metal halides, carbonyls and RuO₄), all four methods put the way from the gaseous precursor to the film too far uphill, by a mean 1.6 to 1.9 eV a molecule (47% to 57% of the mean size). Their spread doesn't show this error, and how it's shared among the steps is unknown.", "A random 162 steps were searched again on PET-MAD alone, about three times as hard and from another seed. In rev-vdW-DF2 its top was over 0.1 eV lower (about 14% of a typical barrier) in 24, and that much higher in 11. Only 10 of the lower ones were converged saddles that lead to the products, and those were at most 0.5 eV lower.", "As a test of the program alone, VASP made r²SCAN+rVV10 single points on the same structures for 1099 steps of smaller fragments without spin. Its barriers differed from our DFT code's by a mean 0.004 eV (0.6% of their mean size), and by at most 0.03."], "outcome": "The top is a saddle that was converged on DFT's forces, with a negative curvature along its mode. DFT relaxations from its two sides gave the structures before and after it. Those could stop at 0.05 eV/Å, so either may be a shelf and no true minimum.", "top_above_the_reactants_eV": {"rev-vdW-DF2": 0.78, "r²SCAN+rVV10": 0.88, "optB88-vdW": 0.78, "RPBE": 0.73, "range": "0.15 eV, 19% of their mean size (0.10 eV without RPBE)"}, "top_above_the_free_molecule_eV": {"rev-vdW-DF2": -1.42, "r²SCAN+rVV10": -1.61, "optB88-vdW": -1.52, "RPBE": -0.81, "range": "0.80 eV, 60% of their mean size (0.19 eV without RPBE)", "signs": "agree"}, "reaction_energy_eV": {"rev-vdW-DF2": 0.69, "r²SCAN+rVV10": 0.79, "optB88-vdW": 0.69, "RPBE": 0.6, "range": "0.19 eV, 27% of their mean size (0.10 eV without RPBE)", "signs": "agree"}, "rates": {"about": "By transition-state theory, at kT/h over the highest in free energy of the top and the two sides, with no tunnelling, diffusion or count of equivalent paths. Where two fragments meet, a constant is per site, and is to be multiplied by both coverages. The adsorbate's atoms vibrate harmonically on a rigid slab, with imaginary modes and those under 50 cm⁻¹ raised to that, which understates the entropy of what is loosely bound.", "°C": [200, 300, 400], "forward": {"rev-vdW-DF2_zero_point_change_to_the_top_eV": -0.03, "rev-vdW-DF2_prefactor_over_the_top_at_300_°C_per_s": "1.4e+13", "log10_rate_constant_per_s": {"rev-vdW-DF2": [5.1, 6.5, 7.5], "r²SCAN+rVV10": [4.1, 5.7, 6.8], "optB88-vdW": [5.1, 6.5, 7.5], "RPBE": [5.6, 7.0, 7.9], "range": [1.5, 1.3, 1.1], "range_without_RPBE": [1.0, 0.8, 0.7]}}, "backward": {"rev-vdW-DF2_zero_point_change_to_the_top_eV": 0.0, "rev-vdW-DF2_prefactor_over_the_top_at_300_°C_per_s": "2.1e+12", "log10_rate_constant_per_s": {"rev-vdW-DF2": [11.4, 11.5, 11.7], "r²SCAN+rVV10": [11.5, 11.6, 11.7], "optB88-vdW": [11.4, 11.6, 11.7], "RPBE": [11.0, 11.2, 11.4], "range": [0.5, 0.4, 0.3], "range_without_RPBE": [0.1, 0.1, 0.0]}}, "from_the_gas": {"about": "Of an ideal gas that is trapped at every collision, and then either leaves or takes this step, on 15 sites a nm².", "collisions_per_site_and_s_at_10_Pa": [8800.0, 8000.0, 7400.0], "log10_chance_per_collision": {"rev-vdW-DF2": [0.0, 0.0, 0.0], "r²SCAN+rVV10": [0.0, 0.0, 0.0], "optB88-vdW": [0.0, 0.0, 0.0], "RPBE": [0.0, 0.0, 0.0], "range": [0.0, 0.0, 0.0], "range_without_RPBE": [0.0, 0.0, 0.0]}}}, "in_rev-vdW-DF2": {"apart": {"AlF3*": "Al to 2 Al and 1 Ir; F to 1 Al (×2)", "AlF2*": "Al to 2 Al and 2 Ir; F to 1 Al", "F*": "F to 1 Al"}, "along_the_path": {"before": {"eV_against_the_top_on_the_structures_mesh": -0.76, "parting_Al1–F2_Å": 1.81, "bonded": "Al to 2 Al and 1 Ir; F to 1 Al (×2)"}, "top": {"eV_against_the_top_on_the_structures_mesh": 0.0, "parting_Al1–F2_Å": 2.98, "bonded": "Al to 1 Al and 2 Ir; F to 1 Al (×2)"}, "after": {"eV_against_the_top_on_the_structures_mesh": -0.05, "parting_Al1–F2_Å": 3.73, "bonded": "Al to 2 Al and 2 Ir; F to 1 Al (×2)"}}, "at_the_top": {"bonds_to_the_slab_Å": {"Al1–Ir(s)": [2.41, 2.94], "Al1–Al(s)": [2.73], "F2–Al(s)": [1.71], "F3–Al(s)": [1.94]}, "own_bonds_Å": {"Al1–F3": 1.78, "Al1–F4": 1.65}, "bader_charge_e": -0.44, "bader_charges_e": {"Al1": 2.25, "F2": -0.89, "F3": -0.94, "F4": -0.87}, "work_function_eV": {"clean": 5.22, "with_it": 6.09}, "d_band_centre_of_the_bonded_atoms_when_clean_eV": -1.69, "largest_move_of_a_slab_atom_Å": 0.5, "wavenumbers_cm-1": "93i 83 92 102 123 164 185 249 331 542 559 845", "structure_Å": "Al1 0.00 0.00 1.95; F2 -0.07 2.97 2.20; F3 -1.69 0.54 2.05; F4 0.59 -0.56 3.39; Al(s) -1.91 0.73 0.14; Ir(s) 0.79 0.67 -0.22; Ir(s) -0.93 -1.76 -0.20; Al(s) -0.05 3.10 0.50"}}, "notes": ["No barrier was sought between the gas and its adsorbed state."], "run_times": ["a search for a fragment's poses with the learned potential PET-MAD (68 atoms): 175 s on 16 vCPUs (Intel Xeon).", "a search for a step's saddles with the learned potential PET-MAD (68 atoms): 519 s on 16 vCPUs (Intel Xeon).", "rev-vdW-DF2 search for a saddle and its ends in our DFT code, with the learned potential PET-MAD choosing the steps, 2 runs (68 atoms): 494 to 599 s each on 16 vCPUs (Intel Xeon).", "rev-vdW-DF2 relaxation of a slab in our DFT code (64 atoms): 18 s on 16 vCPUs (AMD EPYC).", "rev-vdW-DF2 single point on a slab in our DFT code, with a search for lower electronic states, 3 runs (64 to 68 atoms): 18 to 173 s each on 16 vCPUs (AMD EPYC).", "r²SCAN+rVV10 single point on a slab in our DFT code, with a search for lower electronic states, 2 runs (64 to 68 atoms): 67 to 99 s each on 16 vCPUs (AMD EPYC).", "optB88-vdW single point on a slab in our DFT code, with a search for lower electronic states, 2 runs (64 to 68 atoms): 24 to 58 s each on 16 vCPUs (AMD EPYC, Intel Xeon).", "RPBE single point on a slab in our DFT code, with a search for lower electronic states, 2 runs (64 to 68 atoms): 18 to 19 s each on 16 vCPUs (AMD EPYC).", "searches for saddles and their ends with a learned potential, and not DFT (68 atoms): 6 s on one shared H100.", "rev-vdW-DF2 force constants of an adsorbate by finite differences in our DFT code (68 atoms): 165 s on 16 vCPUs (AMD EPYC)."]}